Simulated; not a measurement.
{"formula": "AsTe", "space_group": "C2", "property": "one free layer's structure and bands, and the energy to peel it off the crystal", "method": {"name": "r²SCAN+rVV10, with HSE06 for the gap that is marked so", "program": "dft", "known_error": "In our tests its exfoliation energies lay within the wide scatter of measurements for three crystals and 35% under the one measurement for a fourth, the gaps of 11 monolayers were on average a fifth narrower than tunnelling spectra give on a substrate (which itself narrows them), and the ionisation energies of three dichalcogenides were within 0.15 eV of the usual values on a substrate, so that with the narrow gaps their affinities came out 0.4 to 0.6 eV too large, while wide-gap BN's ionisation energy was 1.5 eV too small. Those tests were all without HSE06."}, "notes": ["Here k is in the reciprocal vectors of the layer's cell.", "The layer's other figures leave out spin–orbit coupling.", "The shortest contact between the crystal's layers is Te–Te.", "The layer was relaxed with about 14 Å of vacuum between its images, keeping its symmetry, and wasn't tested for distortions or unstable vibrations. Its cell is converged to about 0.3% by its stress, with any steps made between relaxations in fixed cells.", "The space group and the ground state are the bulk crystal's, as are the sizes of the errors in the later notes, though their warnings about the method hold for the layer too.", "The remaining notes are on the crystal's structure and ground state.", "Without spin–orbit coupling, a narrow gap in r²SCAN+rVV10 of a compound of Sb, Te, Hg or Tl can be too wide as well as too narrow."], "caution": "Some of these results are doubtful; see the notes after them.", "structure": {"free_layer": {"layer_group_in_its_standard_setting": "c211", "cell": {"a": 4.842, "b": 4.842, "gamma": 106.71}, "columns": ["element", "x", "y", "height_Å"], "atoms": [["As", 0.7364, 0.9995, -0.703], ["As", 0.9995, 0.7364, 0.703], ["Te", 0.2546, 0.6056, -1.399], ["Te", 0.6056, 0.2546, 1.399]], "relaxed_in": "r²SCAN+rVV10"}, "bulk_crystal": {"cell": {"a": 7.685, "b": 5.753, "c": 5.791, "beta": 90.57}, "sites": [["As", "4c", 0.1308, 0, 0.3764], ["Te", "4c", 0.1741, 0.4404, 0.2533]], "relaxed_in": "r²SCAN+rVV10", "starting_structure": "a calculated one from the Alexandria database"}}, "values": {"exfoliation_energy_meV_per_Å2": 17.6, "exfoliation_energy_meV_per_atom": 97, "layer_band_gap_eV": 1.37, "layer_gap_is_direct": null, "layer_least_direct_gap_eV": 1.44, "layer_least_direct_gap_at": "a point near k = (0.28, 0.09)", "layer_band_gap_hse06_eV": 1.77, "layer_band_gap_with_spin_orbit_eV": 1.28, "layer_ionisation_energy_eV": 5.22, "layer_electron_affinity_eV": 3.85, "layer_magnetic_order": "none", "layer_thickness_between_outermost_nuclei_Å": 2.8, "layer_strain_when_freed_percent": {"least": 0.5, "greatest": 1.1}, "layer_spacing_in_the_crystal_Å": 5.79, "shortest_contact_between_layers_Å": 3.95}, "ground_state": {"method": "r²SCAN+rVV10", "program": "dft", "energy_above_hull_meV_per_atom": 98, "magnetic_order": "none"}, "notes_on_the_results": {"notes": ["The layer's gap comes out indirect, with its valence top at a point near k = (0.5, −0.11) and its conduction bottom at a point near k = (0.27, 0.11), but by under 0.1 eV, too little for the method to settle.", "In HSE06, by the DFT code, at the same positions and without spin–orbit coupling, the layer's gap is 1.77 eV, direct or nearly so. The crystal's gap in HSE06 is 1.11 eV.", "In the DFT code's r²SCAN+rVV10, the layer's gap is 1.28 eV with spin–orbit coupling and 1.37 eV without.", "The remaining notes are on the crystal's structure and ground state.", "The crystal's relaxation began in space group P1 with 4 atoms in the primitive cell, and ended within 0.03 Å of the higher symmetry of space group C2.", "Another structure of this formula, one built by analogy with a form of SbTe, in space group P-3m1, lies 61 meV per atom below the crystal."]}, "run_times": {"this_property": ["r²SCAN+rVV10 single point, 10 runs (4 atoms): from 8 s (25 k-points, cell with vacuum) to 22 s (7×7×7 k-mesh) on 4 vCPUs (AMD EPYC), summing to 2.9 min.", "r²SCAN+rVV10 relaxation in a fixed cell, 4 runs (4 atoms, 49 k-points, cell with vacuum): from 16 s (5 steps) to 18 s (6 steps) on 4 vCPUs (AMD EPYC), summing to 67 s.", "r²SCAN+rVV10 single point with band energies, 4 runs (4 atoms, cell with vacuum): from 16 s (25 k-points, bands at 34 k-points) to 23 s (24 k-points, bands at 56 k-points) on 4 vCPUs (AMD EPYC), summing to 79 s.", "r²SCAN+rVV10 single point with band energies, 4 runs (4 atoms, cell with vacuum): from 8 s (25 k-points, bands at 102 k-points) to 11 s (25 k-points, bands at 113 k-points) on 16 vCPUs (AMD EPYC), summing to 38 s.", "HSE06 single point with band energies (4 atoms, 50 k-points, bands at 9 k-points): 25 s on 32 vCPUs (AMD EPYC).", "HSE06 single point with band energies (4 atoms, 160 k-points, bands at 11 k-points): 27 s on 16 vCPUs (AMD EPYC).", "r²SCAN+rVV10+SOC single point with band energies (4 atoms, 16 k-points, bands at 17 k-points, cell with vacuum): 11 s on 16 vCPUs (AMD EPYC).", "Together these used 55 vCPU-minutes."]}}